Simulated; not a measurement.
{"formula": "SrGeO3", "space_group": "P2_12_12_1", "property": "piezoelectric response", "method": {"name": "r²SCAN, from the Berry phases and stresses of strained cells, the Born charges and the vibrations at Γ, at 0 K", "program": "dft", "known_error": "In our tests of r²SCAN on three crystals like wurtzite, d₃₃ was 2 to 20% from the measured one, and a soft crystal's coefficients, or those whose electrons' and atoms' parts largely cancel, can be much further off."}, "notes": ["The coefficients are the independent ones of one domain, in Voigt's notation, with x along a and y in the plane of a and b. e is for a held strain, and d for a free crystal. Both change sign in the inverted crystal.", "The remaining notes are on the crystal's structure and ground state.", "The gap in r²SCAN is typically 20 to 30% too narrow, by our tests."], "caution": "The crystal's structure or ground state is in some doubt; see the notes after the results.", "structure": {"cell": {"a": 4.379, "b": 5.532, "c": 12.379}, "sites": [["Sr", "4a", 0.2186, 0.1742, 0.3635], ["Ge", "4a", 0.1769, 0.8152, 0.5806], ["O", "4a", 0.2292, 0.2841, 0.9453], ["O", "4a", 0.2308, 0.1236, 0.585], ["O", "4a", 0.2523, 0.3805, 0.1855]], "relaxed_in": "r²SCAN", "starting_structure": "a guess, made by putting other elements into another crystal's structure, and relaxing or resizing it with learned potentials"}, "values": {"largest_longitudinal_e_C_per_m2": 0.11, "largest_longitudinal_d_pC_per_N": 1.6, "largest_shear_d_pC_per_N": 3.8, "size_of_hydrostatic_d_pC_per_N": 0.0, "largest_longitudinal_g_mV_m_per_N": 17.8, "largest_thickness_coupling_k2_percent": 0.1, "largest_shear_thickness_coupling_k2_percent": 0.5, "largest_clamped_film_e31f_C_per_m2": 0.17, "largest_harvesting_figure_GPa": 0.34, "e_C_per_m2": {"e14": -0.08, "e25": -0.03, "e36": -0.17}, "d_pC_per_N": {"d14": -3.5, "d25": -0.9, "d36": -3.8}, "elastic_constants_GPa": {"C11": 76.9, "C12": 52.2, "C13": 36.8, "C22": 112, "C23": 35.1, "C33": 101, "C44": 24.0, "C55": 31.7, "C66": 44.1}}, "ground_state": {"method": "r²SCAN", "program": "dft", "energy_above_hull_meV_per_atom": 38, "magnetic_order": "none"}, "notes_on_the_results": {"notes": ["The longitudinal e is largest in size along (x, y, z) = (0.58, 0.58, 0.58), at −0.11 C/m². Of that, +0.03 comes from the electrons with the atoms held, and −0.14 from the atoms' shifts, to which the vibration at 115 cm⁻¹ (61% Sr, 23% Ge and 16% O, by kinetic energy) gives −0.10.", "A plate's most nearly longitudinal thickness vibration has a coupling k² of up to 0.1%, with the plate's normal along (x, y, z) = (0.56, 0.56, 0.61). Along it, the static permittivity with the cell held is 10.1, and the stiffness against stretching is 103 GPa. A shear thickness vibration's k² is up to 0.5%, with the normal along (x, y, z) = (0.64, 0.00, 0.77). Its motion is along (x, y, z) = (0.00, 1.00, 0.00), with an e of 0.12 C/m² in size and a stiffness at zero field of 32.3 GPa. The static permittivity along that normal is 10.3.", "In a film that its substrate holds in the plane, the transverse coefficient e₃₁,f, which is the charge on its faces for a stretch in the plane, is up to 0.17 C/m² in size, with the film's normal along (x, y, z) = (0.16, 0.19, 0.97). With that normal, e₃₁,f is +0.17 C/m² for a stretch along (x, y, z) = (−0.69, 0.72, −0.03), against −0.13 for one across that. Of the +0.17, −0.03 comes from the electrons with the atoms held, and +0.20 from the atoms' shifts, to which the vibration at 127 cm⁻¹ (53% Sr, 24% Ge and 22% O, by kinetic energy) gives +0.19. The harvesting figure e₃₁,f²/ε is up to 0.34 GPa, with the normal along (x, y, z) = (0.13, 0.17, 0.98), where the film's relative permittivity is 9.7.", "In size, the largest longitudinal d is 1.6 pC/N, along (x, y, z) = (0.58, 0.58, 0.58). The largest voltage coefficient g of a plate with electrodes on its faces, which is d over the free crystal's permittivity, both along its normal, is 17.8 mV m/N, along (x, y, z) = (0.57, 0.57, 0.58). The largest shear coefficient of any cut is 3.8 pC/N in size, with the field along c, and the shear in the plane normal to the field. The crystal isn't polar, so an equal pressure on all sides gives no polarisation.", "The remaining notes are on the crystal's structure and ground state.", "The crystal lies 38 meV per atom above another structure of this formula, a measured one (COD 1530475) in space group P-1."]}, "run_times": {"this_property": ["r²SCAN DFPT Γ-point phonons, permittivity and Born charges with their ground state (20 atoms, 32 k-points, further k-points of its own for the field's response): 39 s on 16 vCPUs (AMD EPYC).", "r²SCAN single point with Berry-phase polarisation, 7 runs (20 atoms, 60 k-points): 27 to 35 s each on 4 vCPUs (Intel Xeon), summing to 3.5 min.", "Together these used 24 vCPU-minutes."]}}